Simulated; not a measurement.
{"property": "nucleation of a metal on a surface: a small cluster, flat against heaped", "metal": "Mo", "atoms": 4, "substrate": "bare monoclinic WO₃(001)", "series": ["Mo clusters on bare monoclinic WO₃(001), by the number of atoms", "Clusters of 4 atoms on bare monoclinic WO₃(001), by the metal", "Clusters of 4 Mo atoms, by the substrate"], "slab": "The slab was cut from the bulk crystal, with 4 layers of octahedra, of which the lowest 2 are held. Half of the outer W keep their upright O. Its back is bare and relaxed. Its cell has 128 atoms. The crystal's relaxed lattice is up to 2.5% from the measured one (Acta Cryst. B 25, 1420), and the slab's W planes lie 3 to 4% further apart than in that relaxed crystal. A metal can give electrons to this oxide's low empty band. Its energies would then depend more on the cell, the k-mesh and any self-trapping, which weren't tested here.", "method": "Plane-wave PAW DFT, with a dipole correction, a 2×2 k-mesh and 0.03 eV of Gaussian smearing, from which the energies are extrapolated to none. r²SCAN+rVV10 (cutoff 570 eV) chose the structures. PBEsol (510 eV) and rev-vdW-DF2 (510 eV) relaxed those again wherever they give a value, with no wider search. All are on r²SCAN+rVV10's lattice. HSE06+D3(BJ) (510 eV) gives single points on r²SCAN+rVV10's structures. In the DFT code each final energy had a search for lower electronic states with collinear spins, which doesn't try every magnetic order. There is no spin–orbit, zero-point or thermal term, and no vibrations were calculated. The free atom is in each method's lowest state, which needn't be the real atom's.", "search": "The learned potentials PET-MAD-S v1.6.0 and PET-OMat-S v1.0.0 (with D3) and a third one relaxed 522 random, grown and altered starts, some of them as deep as the lone adatom, and any that split or came within 4.3 Å of its periodic image was dropped. r²SCAN+rVV10 at 450 eV on a 1×1 k-mesh shifted off Γ began to relax 35 of their low structures, and went on with 9, of which 3 had the full settings. A potential also chose some of the relaxations' steps, but every structure here ends on DFT's own forces (at most 0.06 eV/Å, or 0.08 in the other relaxed methods).", "definitions": "A cluster is heaped if an atom sits on top of others, or stands over 1.2 Å above one and clearly further from the slab, so an upright one counts. Any other is called flat, and can be tilted, puckered or even three-dimensional. Either may be a saddle. One under which a bond of the slab has parted counts apart, as reacted. Reactions, alloying and defects weren't searched for. But for their difference, the energies are of the lower of flat and heaped, and a positive binding is a gain.", "known_errors": "This method missed our own marks against measurements. In r²SCAN+rVV10, dimers' binding on metals had a median error of 47% (0.09 eV; always guessing the measured median gives 34%), too strong in 6 of 14, with the right sign in 10 of 11 changes over 0.1 eV. Lone atoms' binding, nearly all on metals, had a median error of 26% (0.53 eV; always guessing the measured median gives 15%), too strong in 21 of 26, with the right sign in 48 of 62 changes over 0.1 eV. Whether the flat cluster of six is the lower gave the observed wetting in 50 of 59 pairs, and wrongly said 'wets' in 9 and 'does not wet' in 0, while guessing that metals alone are wetted gets 50. No nitride, silica or passivated face was among these. A search of twice the effort from another seed, on 25 random pairs of this sort, ended over 0.1 eV lower for 8 of 129 structures and as much higher for 1 (by at most 1.2 eV, or 11% of that one's binding against free atoms). It found 6 forms that the first hadn't, and missed 3. With a denser mesh (and a metal one layer thicker) or a wider sheet, the binding per atom of 12 clusters of four against free atoms moved by at most 0.09 eV (2%). Heaped less flat moved by at most 0.11 eV (10% of its mean size), but for one case whose new search missed the lowest heap, by 2.0 eV.", "doubts": ["Some of these results are doubtful; see the notes after them."], "energies_eV": {"heaped less flat, for the whole cluster (positive if flat is lower)": {"r²SCAN+rVV10": 0.35, "PBEsol": 0.76, "rev-vdW-DF2": 0.29, "HSE06+D3(BJ)": 0.23}, "binding per atom, against lone adatoms": {"r²SCAN+rVV10": -0.34, "PBEsol": -0.38, "rev-vdW-DF2": -0.17, "HSE06+D3(BJ)": -0.08}, "binding of the last atom, against a lone adatom": {"r²SCAN+rVV10": -0.38, "PBEsol": -0.45, "rev-vdW-DF2": -0.1}, "energy per atom over the bulk metal": {"r²SCAN+rVV10": 1.75, "PBEsol": 1.59, "rev-vdW-DF2": 1.67}, "binding per atom, against free atoms": {"r²SCAN+rVV10": 4.24, "PBEsol": 5.52, "rev-vdW-DF2": 5.09, "HSE06+D3(BJ)": 3.75}, "binding against two clusters, of 2 and 2 atoms": {"r²SCAN+rVV10": 0.34, "PBEsol": 0.66, "rev-vdW-DF2": 0.42, "HSE06+D3(BJ)": 1.06}}, "agreement_on_the_sign": {"heaped less flat, for the whole cluster (positive if flat is lower)": "all 4 methods agree", "binding per atom, against lone adatoms": "all 4 methods agree"}, "structures_in_r²SCAN+rVV10": {"surface_cell_ang": [[10.42, 0.0], [-0.04, 10.42]], "flat": {"shape": "planar", "raised_atoms": 0, "distances_between_neighbours_ang": [2.39, 2.44, 2.6, 2.83, 3.11], "each_atom's_nearest_in_the_slab_ang": ["O 2.03, O 2.04, O 2.12, O 2.14", "O 1.96, O 2.15, O 2.20, O 2.20", "O 2.01, O 2.13", "O 1.96, O 1.98, O 2.12"], "heights_over_the_clean_slab's_highest_atom_but_H_ang": [-0.78, -0.72, -0.12, -0.43], "largest_move_of_a_slab_atom_but_H_ang": 1.14, "bader_charge_e": 4.34, "atoms'_Hirshfeld_moments_muB": [0.1, 0.0, 0.0, 0.0], "moment_of_the_cell_muB": 1.5, "work_function_eV": 3.92, "binding_within_the_cluster_lifted_off_and_frozen_eV": 6.43, "binding_of_that_frozen_cluster_to_the_slab_eV": 10.53, "distance_to_its_periodic_image_ang": 6.5, "atoms_from_its_middle_ang": ["Mo 1.96 0.24 -0.27", "Mo -0.22 1.66 -0.21", "Mo 0.24 -1.36 0.39", "Mo -1.98 -0.54 0.08"], "nearest_slab_atoms_ang": ["O -2.11 -1.23 -1.74", "O 1.56 2.09 0.50", "O -2.34 1.41 0.09", "O 0.34 -1.97 -1.52", "O 1.50 0.35 -2.24", "O 3.68 1.16 -1.08", "O -3.17 -2.28 0.24", "O 1.56 -3.03 0.33", "O 3.14 -1.35 -1.07", "O 0.37 3.48 -1.30", "O -1.31 1.55 -2.12", "W 1.96 2.31 -1.56", "W -0.39 -0.18 -2.01", "W 2.08 -3.05 -1.40", "W -3.20 -2.92 -1.45", "O -2.11 3.92 -1.18", "O -4.22 0.73 -1.78", "W 4.66 -0.28 -1.93", "W -3.08 2.35 -1.60"]}, "heaped": {"shape": "three-dimensional", "raised_atoms": 1, "distances_between_neighbours_ang": [2.18, 2.2, 2.45, 2.54, 2.92, 3.23], "each_atom's_nearest_in_the_slab_ang": ["O 2.06", "O 2.09, O 2.10", "O 2.03, O 2.08", "O 2.00"], "heights_over_the_clean_slab's_highest_atom_but_H_ang": [0.65, 0.27, -0.1, 1.22], "largest_move_of_a_slab_atom_but_H_ang": 0.72, "bader_charge_e": 2.5, "atoms'_Hirshfeld_moments_muB": [0.5, -0.5, -0.3, 1.1], "moment_of_the_cell_muB": 1.0, "work_function_eV": 4.16, "binding_within_the_cluster_lifted_off_and_frozen_eV": 7.28, "binding_of_that_frozen_cluster_to_the_slab_eV": 9.33, "distance_to_its_periodic_image_ang": 8.1, "atoms_from_its_middle_ang": ["Mo 1.20 1.13 0.14", "Mo -0.94 1.19 -0.24", "Mo 0.75 -1.16 -0.61", "Mo -1.01 -1.17 0.71"], "nearest_slab_atoms_ang": ["O -2.16 -2.21 -0.54", "O 2.50 -2.18 -0.72", "O 2.50 2.42 -0.80", "O -0.49 -1.17 -2.28", "O -2.24 2.80 -0.58", "O -1.11 1.36 -2.33", "O 1.94 -0.64 -2.85", "W 0.43 0.46 -3.05", "W -2.25 3.05 -2.37", "W 3.06 -2.22 -2.45", "O 1.57 -3.36 -2.92", "O 1.42 1.97 -3.12"]}}, "states_in_HSE06+D3(BJ)": {"flat": {"moment_of_the_cell_muB": 1.5, "work_function_eV": 3.84}, "heaped": {"moment_of_the_cell_muB": 1.0, "work_function_eV": 4.1}, "clean slab": {"band_edges_from_the_vacuum_on_a_2x2_mesh_through_Gamma_eV": [-9.0, -6.79]}, "D3's_part_of_heaped_less_flat_which_can_jump_with_coordination_eV": 0.35}, "lone_adatom": {"binding_against_the_free_atom_eV": {"r²SCAN+rVV10": 4.58, "PBEsol": 5.91, "rev-vdW-DF2": 5.25, "HSE06+D3(BJ)": 3.83}, "in_r²SCAN+rVV10": {"each_atom's_nearest_in_the_slab_ang": ["O 1.95, O 1.96, O 1.98, O 2.04, O 2.05"], "heights_over_the_clean_slab's_highest_atom_but_H_ang": [-1.17], "largest_move_of_a_slab_atom_but_H_ang": 0.45, "bader_charge_e": 1.96, "atoms'_Hirshfeld_moments_muB": [1.0], "moment_of_the_cell_muB": 1.0, "work_function_eV": 5.32}}, "free_atom's_unpaired_electrons": {"r²SCAN+rVV10": 6.0, "PBEsol": 6.0, "rev-vdW-DF2": 6.0, "HSE06+D3(BJ)": 6.0}, "bulk_metal_cohesive_energy_eV": {"r²SCAN+rVV10": 5.99, "PBEsol": 7.12, "rev-vdW-DF2": 6.76}, "clean_slab_in_r²SCAN+rVV10": {"band_edges_from_the_vacuum_on_a_2x2_mesh_through_Gamma_eV": [-8.25, -6.91]}, "other_runs": "Those of the lone adatom, the clean slab and the other references are in this pair's record of two atoms, and each smaller cluster's in its own.", "notes_on_the_results": {"doubts": ["The lone adatom lies 1.2 Å below the slab's highest atom but H, and so in the surface or a hollow of it.", "Under the flat cluster of 3, a slab atom over 4.5 Å away moved by 0.4 Å, so its energy may include a change of the surface itself.", "An atom of the flat cluster of 3 lies 0.9 Å below the slab's highest atom but H, and so in the surface or a hollow of it.", "Under the heaped cluster of 3, a slab atom over 4.5 Å away moved by 0.5 Å, so its energy may include a change of the surface itself.", "An atom of the heaped cluster of 3 lies 2.6 Å below the slab's highest atom but H, and so in the surface or a hollow of it.", "An atom of the flat cluster lies 0.8 Å below the slab's highest atom but H, and so in the surface or a hollow of it.", "Under the heaped cluster, a slab atom over 4.5 Å away moved by 0.5 Å, so its energy may include a change of the surface itself.", "The flat cluster lies down in the surface or beneath it, and the heaped one higher, so heaped less flat compares two places, and isn't a preference of shape.", "The lowest cluster of 3 lies at another depth than this size's, by over 1.5 Å. So a binding that counts from such a one includes a change of place, and can be large and of either sign.", "With 1 and 3 Mo a reacted structure lies lower in r²SCAN+rVV10, so the intact ones that the energies use are only metastable.", "The program questioned the state or energy of the lone adatom in HSE06+D3(BJ) (dispersion_reference_change), the flat cluster in HSE06+D3(BJ) (dispersion_reference_change), the heaped cluster in HSE06+D3(BJ) (dispersion_reference_change) and the clean slab in HSE06+D3(BJ) (dispersion_reference_change)."]}, "run_times": ["relaxations with a learned potential, and not DFT, 5 runs (132 atoms): 3 to 34 s each on one shared H100.", "search for a cluster's structures on the learned potential PET-MAD-S v1.6.0 (132 atoms): 1,723 s on 8 vCPUs (AMD EPYC).", "search for a cluster's structures on the learned potential PET-OMat-S v1.0.0 (132 atoms): 1,504 s on 8 vCPUs (AMD EPYC).", "r²SCAN+rVV10 points of a first look at a cluster, in the DFT code, 11 runs (132 atoms): 576 to 2,028 s each on 8 vCPUs (AMD EPYC, AMD EPYC 9755, Intel Xeon).", "r²SCAN+rVV10 points of a first look at a cluster (first steps chosen on PET-MAD-S v1.6.0, corrected to them), in the DFT code, 14 runs (132 atoms): 536 to 1,802 s each on 8 vCPUs (AMD EPYC, AMD EPYC 9755, Intel Xeon).", "r²SCAN+rVV10 points of a first look at a cluster (first steps chosen on PET-OMat-S v1.0.0, corrected to them), in the DFT code, 10 runs (132 atoms): 529 to 4,276 s each on 8 vCPUs (AMD EPYC, AMD EPYC 9755, Intel Xeon).", "r²SCAN+rVV10 points that relax a cluster, in the DFT code, 2 runs (132 atoms): 1,010 to 6,166 s each on 8 vCPUs (AMD EPYC, Intel Xeon).", "r²SCAN+rVV10 points that relax a cluster (first steps chosen on PET-MAD-S v1.6.0, corrected to them), in the DFT code, 6 runs (132 atoms): 622 to 1,067 s each on 8 vCPUs (AMD EPYC, Intel Xeon).", "r²SCAN+rVV10 points that relax a cluster (first steps chosen on PET-OMat-S v1.0.0, corrected to them), in the DFT code (132 atoms): 4,947 s on 8 vCPUs (Intel Xeon).", "r²SCAN+rVV10 points that relax a cluster, with the search for lower states, in the DFT code, 2 runs (132 atoms): 3,903 to 4,590 s each on 16 vCPUs (AMD EPYC, Intel Xeon).", "r²SCAN+rVV10 points that relax a cluster, with the search for lower states (first steps chosen on PET-MAD-S v1.6.0, corrected to them), in the DFT code, 2 runs (132 atoms): 2,227 to 6,072 s each on 16 vCPUs (AMD EPYC, Intel Xeon).", "search for a cluster's structures at the lone adatom's depth, on the learned potential PET-MAD-S v1.6.0 (132 atoms): 273 s on 16 vCPUs (AMD EPYC).", "search for a cluster's structures at the lone adatom's depth, on the learned potential PET-OMat-S v1.0.0 (132 atoms): 327 s on 16 vCPUs (AMD EPYC).", "PBEsol points that relax a cluster, with the search for lower states (first steps chosen on PET-MAD-S v1.6.0, corrected to them), in the DFT code, 2 runs (132 atoms): 834 to 1,851 s each on 16 vCPUs (Intel Xeon).", "rev-vdW-DF2 points that relax a cluster, with the search for lower states (first steps chosen on PET-MAD-S v1.6.0, corrected to them), in the DFT code, 2 runs (132 atoms): 1,114 to 1,804 s each on 16 vCPUs (AMD EPYC, Intel Xeon).", "HSE06+D3(BJ) single point of a cluster on its slab, with the search for lower states, in the DFT code, 2 runs (132 atoms): 275 to 364 s each on one H100.", "r²SCAN+rVV10 single points of a cluster lifted off its slab, with the search for lower states, in the DFT code, 2 runs (4 atoms): 336 to 576 s each on 8 vCPUs (Intel Xeon)."]}